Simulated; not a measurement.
{"formula": "Ba2LaCu2NbO8", "space_group": "I4/mcm", "property": "electronic permittivity and Born charges", "method": {"name": "HSE06 perturbation theory, with the ions held, on the structure from r²SCAN, in its magnetic order", "program": "dft", "known_error": "In our tests of HSE06 on 15 magnetic insulators, beside four in which it gave no value or didn't finish, the electronic permittivity was typically 6% from the measured one, and no crystal's mean error was much over 10%, except in two compounds of Eu, whose values were 20 and 51% too high."}, "notes": ["The indices and the reflectance, at normal incidence, hold well below the gap and above the vibrations, and the polarisability is by Clausius and Mossotti's relation. A single permittivity is a mean over directions, and the single index and the reflectance follow from the mean electronic permittivity. The principal indices are listed lowest first, and the birefringence is their spread.", "Tensors have x along a and y in the plane of a and b, and a Born tensor is that of the atom at its site's listed position, with a row for each direction of the field. An element's sites are numbered in the structure's order.", "The remaining notes are on the crystal's structure and ground state.", "r²SCAN can choose the wrong magnetic order, or give one to a crystal that really has none."], "caution": "Some of these results are doubtful; see the notes after them.", "structure": {"cell": {"a": 5.597, "c": 24.223}, "sites": [["Ba", "8g", 0, 0.5, 0.0973], ["La", "4b", 0, 0.5, 0.25], ["Cu", "8f", 0, 0, 0.1778], ["Nb", "4c", 0, 0, 0], ["O", "8f", 0, 0, 0.0808], ["O", "8h", 0.2101, 0.7101, 0], ["O", "16l", 0.2493, 0.7493, 0.315]], "relaxed_in": "r²SCAN", "starting_structure": "a calculated one from the Materials Project"}, "values": {"electronic_permittivity": 4.94, "refractive_index": 2.22, "principal_refractive_indices": [2.11, 2.275, 2.275], "birefringence": 0.165, "reflectance_below_the_gap": 0.144, "electronic_polarisability_Å3_per_formula_unit": 25.7, "electronic_permittivity_tensor": [[5.18, 0, 0], [0, 5.18, 0], [0, 0, 4.45]], "born_charges_e": [{"site": "Ba", "mean": 2.81, "tensor": [[2.73, 0.08, 0], [0.08, 2.73, 0], [0, 0, 2.96]]}, {"site": "La", "mean": 4.13, "tensor": [[3.91, 0, 0], [0, 3.91, 0], [0, 0, 4.57]]}, {"site": "Cu", "mean": 2.15, "tensor": [[2.53, 0, 0], [0, 2.53, 0], [0, 0, 1.37]]}, {"site": "Nb", "mean": 7.57, "tensor": [[8.11, -0.62, 0], [0.62, 8.11, 0], [0, 0, 6.49]]}, {"site": "O1", "mean": -2.78, "tensor": [[-2.13, 0.04, 0], [-0.04, -2.13, 0], [0, 0, -4.09]]}, {"site": "O2", "mean": -3.13, "tensor": [[-3.96, 2.15, 0], [2.15, -3.96, 0], [0, 0, -1.48]]}, {"site": "O3", "mean": -2.44, "tensor": [[-2.59, 0.31, 0], [0.31, -2.59, 0], [0, 0, -2.14]]}]}, "ground_state": {"method": "r²SCAN", "program": "dft", "energy_above_hull_meV_per_atom": 0, "magnetic_order": "antiferromagnetic"}, "notes_on_the_results": {"notes": ["Where the gap without exact exchange is narrow or closed, as it is here, HSE06's electronic permittivity can be far off.", "The structure's stability wasn't tested in HSE06. In r²SCAN a vibration at Γ is imaginary, at 83i cm⁻¹.", "The remaining notes are on the crystal's structure and ground state.", "Without a U, the gap in r²SCAN of a compound with moments on an open d shell can be several times too narrow."]}, "run_times": {"this_property": ["HSE06 single point (28 atoms, 25 k-points, spin-polarised): 36 s on 16 vCPUs (AMD EPYC).", "HSE06 DFPT permittivity and Born charges with their ground state (28 atoms, 25 k-points, further k-points of its own for the field's response, spin-polarised): 16 min on 32 vCPUs (Intel Xeon).", "Together these used 8.6 vCPU-hours."]}}